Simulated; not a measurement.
{"formula": "Ba3HfF10", "space_group": "Cmcm", "property": "point defect", "of": {"defect": "F vacancy", "site": ["F", "8f", 0, 0.3976, 0.0394]}, "method": {"name": "DD-RSH-CAM supercell at one k-point, with the atoms held where r²SCAN left them after a search in PBEsol, and corrected for its size", "program": "VASP 6.6.1, with our DFT code for the band gap and the permittivities, and pydefect 0.10.1 for the correction", "known_error": "Seven anion vacancies' levels were 0.2 eV from measured ones on average."}, "notes": ["VASP then ran DD-RSH-CAM on three of the defect's structures and on the perfect cell, with the atoms held. Those are the states that were stable in r²SCAN or might become so, and the hybrid hasn't tested any other charge. The valence-band top is the perfect cell's highest level, moved by r²SCAN's step from its k-point to the true top, and the gap of 12.6 eV is DD-RSH-CAM's by our DFT code. These values leave out spin–orbit coupling, which hardly changes the ground state's gap. DD-RSH-CAM's share of exact exchange falls from 100% at short range to 41% at long range, which is the inverse of the crystal's electronic permittivity, and is half way between at 0.3 Å. Where a band edge is made of d levels whose shell isn't full, DD-RSH-CAM's gap can be far too wide: by 1 to 3 eV in the monoxides from MnO to NiO (Liu et al., 2020, J. Phys.: Condens. Matter 32, 015502). In our tests it is 0.7 eV too wide in TiO₂, whose shell is empty, and in LiCoO₂, whose cobalt has no moment, it is 6.5 eV where HSE06 gives 4.2.", "The remaining notes are on the crystal's structure and ground state.", "The gap of a halide in r²SCAN is typically 25 to 35% too narrow, by our tests."], "caution": "Some of these results are doubtful; see the notes after them.", "structure": {"cell": {"a": 10.964, "b": 13.302, "c": 6.084}, "sites": [["Ba", "4c", 0, 0.1117, 0.25], ["Ba", "8g", 0.2133, 0.3884, 0.25], ["Hf", "4c", 0, 0.68, 0.25], ["F", "8e", 0.1387, 0, 0], ["F", "8f", 0, 0.3976, 0.0394], ["F", "8g", 0.1621, 0.5961, 0.25], ["F", "16h", 0.1165, 0.2315, 0.5412]], "relaxed_in": "r²SCAN", "starting_structure": "a guess, made by putting other elements into another crystal's structure, and relaxing or resizing it with learned potentials"}, "values": {"host_band_gap_eV": 12.56, "stable_charges": [1, 0, -1], "transition_levels": [{"charges": "+1/0", "above_valence_band_eV": 10.32, "below_conduction_band_eV": 2.24}, {"charges": "0/-1", "above_valence_band_eV": 11.22, "below_conduction_band_eV": 1.33}]}, "ground_state": {"method": "r²SCAN", "program": "our DFT code", "energy_above_hull_meV_per_atom": 4, "magnetic_order": "none"}, "notes_on_the_results": {"notes": ["Charges from +1 to −1 were calculated, in a supercell of 56 atoms whose images lie 10.6 Å apart. There, at one mean-value k-point, away from Γ, VASP relaxed seven defect structures with PBEsol, and then, with r²SCAN, the best at each charge that the defect held. A relaxation stops, often at its first step in the second functional, once it is predicted to gain under 4 meV more in the first or 8 meV in the second, and that gain is counted. One that runs out of steps may have up to 50 meV left. The size correction (after Kumagai and Oba) uses a static permittivity of 8.1 to 13.9 by axis. Of three sites it is on the one that is lowest at a charge of +1, by 0.22 and 0.79 eV in PBEsol. Its other charges were started only there, and on another site its levels may differ. Of the four sites that F has, only three were calculated.", "As the Fermi level rises through the gap, the defect's charge goes from +1 to 0, then −1. (+1/0) lies 10.32 eV above the valence-band top and 2.24 eV below the conduction-band bottom. (0/−1) lies 11.22 eV above the valence-band top and 1.33 eV below the conduction-band bottom.", "Counting from the valence-band top, the study from r²SCAN's energies, in HSE06's gap of 9.0 eV, has (+1/0) at 7.54 eV; (0/−1) at 8.45 eV. That puts (+1/0) 1.41 eV and (0/−1) 0.50 eV below HSE06's conduction-band bottom.", "At a charge of +1, its nearest Hf (at first 2.04 Å away) moves about 0.05 Å outwards. At a charge of 0, with one unpaired electron and 78% of the atoms' spin on one Hf, its nearest Hf (at first 2.04 Å away) moves about 0.05 Å inwards. At a charge of −1, its nearest Hf (at first 2.04 Å away) moves about 0.1 Å inwards.", "In the study in r²SCAN, the last electron at a charge of −1 is bound hardly more deeply, if at all, than one that traps itself in the perfect crystal, which gains 1.39 eV with its self-interaction avoided. So it may belong or pass to the host, and that charge may not be stable."]}, "run_times": {"this_property": ["Our DFT code, r²SCAN DFPT permittivity and Born charges with their ground state (28 atoms, 24 k-points, further k-points of its own for the field's response): 18 s on 16 vCPUs (AMD EPYC).", "Our DFT code, RPA@r²SCAN dielectric matrix at one q-point with its ground state (28 atoms, 2 k-points, 1,851 empty bands, 150 eV screening cutoff): 1.9 min on 16 vCPUs (Intel Xeon).", "Our DFT code, DD-RSH-CAM single point (28 atoms, 3×3×3 k-mesh): 2.6 min on 16 vCPUs (AMD EPYC).", "Our DFT code, DD-RSH-CAM's screened stand-in single point with band energies (28 atoms, 3×3×3 k-mesh, bands at 1 k-point): 3.9 min on 16 vCPUs (Intel Xeon).", "Our DFT code, r²SCAN single point (28 atoms, 24 k-points): 13 s on 4 vCPUs (AMD EPYC).", "Our DFT code, HSE06 single point with band energies (28 atoms, 3×3×3 k-mesh, bands at 1 k-point): 2.8 min on 16 vCPUs (AMD EPYC).", "Our DFT code, r²SCAN single point with band energies (28 atoms, 54 k-points, bands at 4 k-points): 26 s on 4 vCPUs (AMD EPYC).", "Our DFT code, r²SCAN DFPT Γ-point phonons, permittivity and Born charges with their ground state (28 atoms, 24 k-points, further k-points of its own for the field's response): 64 s on 16 vCPUs (AMD EPYC).", "pydefect, finite-size charge corrections, 8 runs: 2 to 3 s each on 4 vCPUs, summing to 18 s.", "Its runs, timed or not, include those on the perfect crystal, and the semilocal search for the defect's structures."]}}